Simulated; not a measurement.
{"material": "amorphous SiO₂/largely crystalline HfO₂ with an oxide layer of 75% La and 25% Lu", "family": "dipole layers between amorphous silica and largely crystalline hafnia", "design": {"dopant": "Lu", "codopant": "La", "share": 75}, "added_cations_1e14_per_cm2": {"La": 5.44, "Lu": 1.81}, "method": "Learned potentials made this structure. NEP89 quenched the two films, and PET-MAD relaxed them, and then, with every mass set to 25 u, melted the middle of the stack at 5000 K, held it at 3200 K for 4.5 ps, cooled it to 1400 K in 9 ps and then to 100 K, and relaxed it. r²SCAN at 500 eV (PAW, Γ point, dipole correction) then relaxed it for up to 12 steps, towards 0.12 eV/Å. Atoms tagged 0 stayed where the potentials put them, and those tagged 2 moved as one body. The undoped stacks' and crystalline oxides' values were calculated beforehand in the DFT code, with the same PAW files. A threshold shift is the vacuum step of a blank, which is the same stack with a layer of HfO₂, less this stack's.", "check_against_measurements": "This method missed its check: for six elements, differences between mean shifts were 0.32 V off, where 0.25 was allowed and predicting no change gives 0.44. That supports a large change's direction, and not its size. The other quantities are unchecked. No measured shift was compared for Lu.", "limits": "There is no silicon channel, gate metal or fixed charge, and the layer was put at the interface by hand. The potentials have no explicit long-range electrostatics. PET-MAD's energies favour large dipoles more than r²SCAN's do, so it probably exaggerates differences between layers. The slab's free faces can set its gap. The melt's height is fixed by an assumed volume for each oxide, which the added thickness mostly repeats.", "note": "This is one small glass. Its step scatters from glass to glass by 0.6 to 1.2 V, depending on the layer, so only the mean of many is a prediction. A state's shares are as the DFT code divides it among the atoms, and another division would give other shares.", "zero_of_the_shifts": "The blank only adds HfO₂ to HfO₂, which should shift nothing, yet its vacuum step lies 0.26 ± 0.05 V from that of the stack with no layer, for an unknown cause. So the zero of these shifts is unsure by about that much, and those from the blank were mostly more negative than the measured ones.", "threshold_shift_of_all_cells_V": {"mean": -0.518, "standard_error": 0.065, "cells": 128, "mean_from_the_stack_with_no_layer": -0.254}, "r2SCAN": {"vacuum_step_hafnia_less_silica_eV": -1.037, "slab_gap_eV": 4.542, "highest_filled_state_shares": {"O": 0.95, "Si": 0.0, "Hf": 0.05, "La": 0.0, "Lu": 0.0}, "lowest_empty_state_shares": {"O": 0.39, "Si": 0.0, "Hf": 0.59, "La": 0.01, "Lu": 0.0}, "threshold_shift_V": 0.021, "largest_force_left_eV_per_angstrom": 0.234, "dopants": {"La": {"effective_coordination_number": 5.19, "oxygen_bond_angstrom": 2.425, "share_of_its_oxygens_on_Si": 0.54, "share_of_its_oxygens_on_Hf": 0.57}, "Lu": {"effective_coordination_number": 4.49, "oxygen_bond_angstrom": 2.144, "share_of_its_oxygens_on_Si": 0.78, "share_of_its_oxygens_on_Hf": 0.33}}, "Si_O_Si_bridges": 39, "oxygens_on_one_Si": 18, "O_O_bonds": 0}, "structure_from_the_learned_potentials": {"cell_angstrom": [10.5, 10.5, 30.0], "elements": "O Si O O O Si Si Si Si O O Si O O O O Si O O O O O O Si O Si O O O O O Si O O O O Si O O Si O O Si O Si Si O O O Si Si Si Si O Si Si O Si O O O Si Si O O O O O O O O O O Hf O O O Hf Hf Hf O O O Hf O O O O Hf Hf Hf Hf O Hf Hf O O O O O Hf Hf O O O Hf Hf Hf O O O O O O O Hf O O O O O O O Hf O O Hf Hf Hf O O Hf O O O O Hf O O O O O O Hf O O La Lu La La O O O O O O La O Lu O O O La La", "tags": "10011101111111000001100011010111011110101011100001010001110100000111000122221112212121111111212211222121222122221112111221121212211122112211221211111111111111111111", "positions_angstrom": [[3.391, 4.702, 13.264], [4.524, 10.298, 6.083], [1.972, 4.996, 6.629], [3.207, 8.483, 11.847], [4.246, 2.683, 10.501], [7.67, 4.57, 12.729], [3.104, 3.962, 7.199], [1.859, 4.377, 12.592], [4.24, 8.324, 13.09], [1.007, 8.638, 10.378], [10.265, 7.875, 13.288], [8.49, 2.242, 14.778], [1.638, 0.047, 12.191], [9.548, 2.091, 11.4], [4.598, 0.019, 7.721], [3.506, 0.895, 5.42], [0.924, 6.164, 7.094], [7.426, 4.479, 6.476], [9.435, 8.549, 8.793], [2.133, 4.146, 11.026], [5.505, 9.278, 12.951], [1.912, 10.171, 7.025], [0.801, 6.593, 8.664], [9.848, 1.529, 6.427], [9.37, 8.008, 17.48], [9.987, 6.554, 12.424], [3.828, 8.836, 5.859], [3.006, 7.042, 19.736], [4.62, 3.964, 6.532], [4.516, 0.978, 14.181], [4.5, 5.262, 10.93], [10.5, 7.637, 9.625], [3.237, 8.404, 8.378], [7.363, 2.259, 9.874], [8.584, 5.891, 12.988], [1.301, 3.182, 13.515], [2.138, 9.49, 11.113], [7.57, 10.186, 7.676], [8.422, 3.483, 13.674], [2.565, 8.672, 6.903], [6.978, 1.876, 15.122], [9.697, 3.078, 6.834], [8.22, 1.334, 10.935], [4.864, 6.794, 13.129], [4.733, 5.332, 12.5], [2.15, 1.126, 6.303], [9.974, 0.565, 7.74], [9.91, 5.659, 6.71], [6.497, 2.114, 7.063], [3.576, 4.082, 10.191], [7.138, 0.727, 6.493], [9.12, 6.61, 18.286], [8.919, 4.444, 7.182], [8.658, 4.427, 8.801], [4.135, 9.626, 9.006], [7.386, 3.861, 9.639], [5.351, 9.55, 10.01], [6.778, 5.5, 17.272], [6.092, 4.233, 8.678], [2.976, 10.356, 9.989], [2.488, 2.455, 7.199], [8.942, 10.105, 8.559], [6.124, 3.7, 7.135], [1.508, 7.546, 6.42], [8.492, 1.073, 5.648], [7.51, 4.478, 11.128], [8.69, 0.044, 10.081], [0.766, 5.568, 12.797], [3.309, 4.565, 8.664], [6.03, 0.002, 5.547], [0.724, 1.404, 5.57], [9.55, 2.613, 15.965], [3.544, 2.838, 22.762], [5.294, 3.955, 23.043], [0.047, 5.365, 22.561], [5.287, 5.326, 24.512], [5.39, 6.574, 20.299], [6.854, 0.076, 20.365], [7.469, 9.094, 17.012], [7.046, 1.372, 24.153], [7.044, 0.115, 22.571], [5.131, 1.365, 20.499], [1.793, 0.076, 24.525], [10.118, 8.173, 15.239], [7.041, 8.089, 22.754], [6.546, 9.288, 18.819], [0.702, 9.717, 15.784], [5.996, 4.864, 16.037], [2.641, 2.814, 17.929], [4.852, 8.067, 19.019], [5.615, 2.742, 19.112], [3.452, 0.218, 20.44], [3.532, 5.366, 22.562], [10.451, 0.764, 16.808], [8.797, 3.954, 23.046], [8.79, 5.328, 24.513], [5.148, 9.313, 20.889], [3.588, 9.702, 18.737], [8.799, 0.076, 24.523], [5.294, 0.076, 24.526], [5.291, 9.206, 23.053], [3.66, 5.321, 20.449], [3.541, 0.114, 22.569], [1.69, 9.616, 20.861], [0.046, 2.839, 22.764], [3.537, 6.617, 24.147], [1.794, 3.956, 23.05], [10.492, 0.297, 20.433], [0.046, 0.116, 22.565], [0.04, 8.09, 22.757], [5.298, 2.519, 24.573], [1.786, 7.769, 24.576], [10.494, 6.026, 18.896], [4.602, 2.062, 17.449], [0.39, 10.327, 18.512], [3.545, 1.369, 24.153], [7.2, 0.903, 12.13], [8.756, 4.326, 20.854], [6.685, 4.522, 18.602], [1.797, 2.518, 24.58], [5.292, 7.766, 24.575], [1.856, 4.298, 20.875], [10.181, 2.154, 20.123], [7.039, 6.619, 24.142], [2.472, 1.686, 19.577], [7.037, 5.365, 22.557], [7.066, 5.415, 20.494], [8.792, 9.207, 23.049], [0.046, 1.368, 24.153], [1.883, 1.529, 16.523], [8.079, 6.803, 19.488], [0.099, 4.076, 19.972], [7.048, 2.84, 22.759], [8.787, 7.769, 24.574], [8.562, 0.172, 16.961], [3.88, 4.188, 18.835], [1.79, 9.207, 23.05], [3.539, 8.089, 22.763], [2.859, 4.22, 16.189], [3.516, 7.799, 17.279], [1.791, 5.327, 24.524], [8.795, 2.519, 24.58], [8.767, 9.837, 20.797], [0.04, 6.621, 24.147], [9.817, 6.777, 10.834], [0.789, 6.721, 15.939], [0.57, 4.448, 15.842], [0.303, 1.442, 12.828], [3.961, 6.339, 15.757], [3.606, 10.188, 16.061], [3.473, 8.377, 14.514], [8.155, 8.643, 15.094], [6.042, 4.545, 13.145], [7.25, 1.64, 19.23], [0.777, 3.635, 18.091], [6.097, 6.996, 17.475], [4.897, 0.748, 11.513], [8.426, 5.648, 17.106], [6.897, 10.333, 14.166], [9.209, 0.905, 14.151], [5.429, 4.065, 20.898], [5.873, 9.72, 16.022], [1.463, 8.121, 18.479], [4.835, 2.925, 15.122]]}, "structure_after_r2SCAN": {"cell_angstrom": [10.5, 10.5, 30.0], "elements": "O Si O O O Si Si Si Si O O Si O O O O Si O O O O O O Si O Si O O O O O Si O O O O Si O O Si O O Si O Si Si O O O Si Si Si Si O Si Si O Si O O O Si Si O O O O O O O O O O Hf O O O Hf Hf Hf O O O Hf O O O O Hf Hf Hf Hf O Hf Hf O O O O O Hf Hf O O O Hf Hf Hf O O O O O O O Hf O O O O O O O Hf O O Hf Hf Hf O O Hf O O O O Hf O O O O O O Hf O O La Lu La La O O O O O O La O Lu O O O La La", "tags": "10011101111111000001100011010111011110101011100001010001110100000111000122221112212121111111212211222121222122221112111221121212211122112211221211111111111111111111", "positions_angstrom": [[3.32, 5.324, 13.251], [4.524, 10.298, 6.083], [1.972, 4.996, 6.629], [2.963, 8.71, 11.779], [4.157, 3.094, 10.782], [7.557, 5.045, 12.648], [3.104, 3.962, 7.199], [1.785, 4.928, 12.618], [3.94, 8.845, 13.058], [1.05, 8.891, 10.102], [10.007, 8.412, 13.28], [8.114, 2.708, 14.674], [1.452, 0.362, 11.958], [9.62, 2.211, 11.543], [4.598, 0.019, 7.721], [3.506, 0.895, 5.42], [0.924, 6.164, 7.094], [7.426, 4.479, 6.476], [9.435, 8.549, 8.793], [2.049, 4.697, 11.042], [4.962, 10.088, 12.931], [1.912, 10.171, 7.025], [0.801, 6.593, 8.664], [9.848, 1.529, 6.427], [8.845, 8.649, 17.416], [9.922, 7.03, 12.478], [3.828, 8.836, 5.859], [2.358, 7.856, 19.774], [4.62, 3.964, 6.532], [3.303, 1.703, 14.411], [4.421, 5.721, 10.881], [10.576, 7.732, 9.583], [3.237, 8.404, 8.378], [7.354, 2.391, 10.068], [8.506, 6.328, 12.936], [1.202, 3.703, 13.458], [2.044, 9.788, 10.972], [7.57, 10.186, 7.676], [8.276, 3.932, 13.582], [2.565, 8.672, 6.903], [6.566, 2.27, 14.63], [9.697, 3.078, 6.834], [8.361, 1.42, 11.006], [4.828, 7.44, 13.03], [4.661, 5.952, 12.452], [2.15, 1.126, 6.303], [9.974, 0.565, 7.74], [9.91, 5.659, 6.71], [6.497, 2.114, 7.063], [3.507, 4.457, 10.275], [7.138, 0.727, 6.493], [8.55, 7.29, 18.254], [8.919, 4.444, 7.182], [8.658, 4.427, 8.801], [4.135, 9.626, 9.006], [7.379, 3.981, 9.672], [5.374, 9.523, 9.97], [6.245, 6.149, 17.21], [6.092, 4.233, 8.678], [3.057, 10.543, 9.898], [2.488, 2.455, 7.199], [8.942, 10.105, 8.559], [6.124, 3.7, 7.135], [1.508, 7.546, 6.42], [8.492, 1.073, 5.648], [7.466, 4.78, 11.062], [8.745, 0.186, 10.04], [0.727, 6.132, 12.964], [3.309, 4.565, 8.664], [6.03, 0.002, 5.547], [0.724, 1.404, 5.57], [8.809, 3.213, 16.056], [2.868, 3.72, 22.695], [4.618, 4.837, 22.976], [-0.628, 6.247, 22.495], [4.612, 6.208, 24.445], [4.75, 7.344, 20.207], [6.183, 0.857, 20.257], [6.825, 9.569, 16.961], [6.371, 2.254, 24.086], [6.369, 0.998, 22.504], [4.477, 2.158, 20.437], [1.117, 0.958, 24.458], [9.66, 8.681, 15.245], [6.366, 8.971, 22.687], [5.877, 10.052, 18.698], [0.286, 10.19, 15.885], [5.461, 5.458, 16.002], [2.016, 3.547, 17.798], [4.187, 8.834, 18.994], [4.951, 3.518, 19.05], [2.78, 1.02, 20.362], [2.857, 6.248, 22.495], [9.79, 1.332, 16.66], [8.122, 4.836, 22.979], [8.115, 6.211, 24.446], [4.478, 10.121, 20.807], [2.901, 10.466, 18.67], [8.124, 0.958, 24.456], [4.619, 0.959, 24.459], [4.616, 10.089, 22.986], [3.0, 6.097, 20.378], [2.865, 0.996, 22.502], [1.022, 10.453, 20.807], [-0.629, 3.721, 22.697], [2.862, 7.499, 24.08], [1.119, 4.838, 22.983], [9.811, 1.095, 20.355], [-0.63, 0.999, 22.498], [-0.635, 8.973, 22.69], [4.622, 3.401, 24.506], [1.111, 8.651, 24.51], [9.899, 6.812, 18.978], [3.991, 2.786, 17.384], [-0.376, 11.028, 18.461], [2.87, 2.252, 24.086], [7.318, 0.878, 12.125], [8.118, 5.14, 20.793], [6.073, 5.25, 18.575], [1.121, 3.401, 24.513], [4.616, 8.649, 24.508], [1.211, 5.098, 20.829], [9.536, 2.942, 20.022], [6.364, 7.502, 24.075], [1.816, 2.469, 19.483], [6.361, 6.247, 22.491], [6.432, 6.202, 20.425], [8.117, 10.089, 22.982], [-0.629, 2.25, 24.086], [1.075, 2.303, 16.464], [7.436, 7.573, 19.378], [-0.515, 4.852, 19.895], [6.373, 3.722, 22.692], [8.112, 8.651, 24.507], [7.908, 0.639, 16.642], [3.219, 4.972, 18.74], [1.114, 10.089, 22.983], [2.864, 8.972, 22.696], [2.32, 4.822, 16.041], [2.955, 8.435, 17.305], [1.115, 6.209, 24.457], [8.12, 3.402, 24.513], [8.077, 10.658, 20.748], [-0.635, 7.503, 24.08], [9.919, 7.021, 10.874], [0.202, 7.184, 15.926], [0.007, 4.922, 15.647], [0.442, 1.77, 13.055], [3.418, 6.899, 15.805], [3.004, 10.748, 16.031], [3.115, 8.825, 14.437], [7.671, 8.947, 15.036], [5.964, 5.153, 13.064], [6.58, 2.386, 19.099], [0.234, 4.507, 18.02], [5.58, 7.657, 17.355], [5.177, 1.069, 11.029], [7.895, 6.27, 17.108], [6.68, 10.623, 14.117], [9.152, 1.464, 14.328], [4.764, 4.875, 20.835], [5.365, 10.229, 15.829], [0.828, 8.889, 18.457], [4.376, 3.447, 15.021]]}, "run_times": ["melt and quench of 2 cells with the learned potential PET-MAD, 64 runs (164 atoms): 2,238 to 6,788 s each on 4 vCPUs (AMD EPYC, Intel Xeon).", "r²SCAN relaxation, 128 runs (164 atoms): 142 to 1,430 s each on 16 vCPUs (AMD EPYC, Intel Xeon).", "HSE06 single point, 4 runs (164 atoms): 454 to 847 s each on 16 vCPUs (AMD EPYC, Intel Xeon)."]}